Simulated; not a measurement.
{"material": "amorphous As₁₇Ge₁₆Se₆₇", "family": "infrared chalcogenide glasses", "design": {"base": "Se", "second": "As", "second_percent": 17, "third": "Ge", "third_percent": 16, "fourth": null, "fourth_percent": 0}, "nominal_atomic_percent": {"As": 17.0, "Ge": 16.0, "Se": 67.0}, "method": "One cell of this glass, which learned potentials quenched from the melt and DFT then relaxed. One cell's values scatter about the glass's. The melts were cooled under a load, which was chosen to bring six trial glasses near their measured densities. So fast a quench leaves more disorder than a real glass has, and the composition may really crystallise or unmix. VASP then calculated the cells in r²SCAN+rVV10 at one k-point, without spin. A cell counts as relaxed if no force is over 0.15 eV/Å. A learned potential proposes how the ions follow a strain or a field, and directions in which it slides are pinned. That can leave one cell's modulus a fifth too high. The moduli are Voigt's averages, an upper bound. Neighbours are counted within 0.4 Å of the sum of their covalent radii but not across four-membered rings, and their means are over the atoms. The mean bond length averages each kind of bond's median. The formation energy is from the elements' crystals and molecules, whose runs had their own cutoff and k-meshes, with no correction. The electrons' responses are plain r²SCAN's. The spectrum is of independent electrons on a finer mesh, with the empty bands raised by HSE06's shift. Tauc's line is fitted where α is 100,000 to 400,000 per cm. The index is at 1550 nm, from that spectrum alone. The index leaves out the defects' absorption, below the Tauc gap or under 0.25 eV in r²SCAN. A nearly gapless cell's index can be a fifth from the others'.", "check_against_measurements": {"summary": "Against measurements on chalcogenide films and glasses, this method's mean error, and its root-mean-square error in a change, were: density 3% low and 4% (32 cases, and 1 with no value); Young's modulus 14% low and 20% (32 cases); index 7% high and 11% (18 cases); dielectric constant κ 4% high and 24% (8 cases, and 2 with no value); Tauc gap 22% low and 29% (27 cases). Over amorphous materials of all sorts, they were 1% high and 2% for 50 bond lengths, and 1% high and 13% for 53 coordination numbers. Between like materials the Tauc gap did no better than predicting no change. There were too few cases to judge dielectric constant κ. No formation energy or thermal conductivity was compared.", "properties": {"density": {"bar": "met", "least_change_taken_as_resolved": "10%"}, "Young's modulus": {"bar": "missed, with an error in a change of 20%, against a bar of 13% and 44% for predicting no change", "least_change_taken_as_resolved": "22%"}, "refractive index": {"bar": "missed, with an error in a change of 11%, against a bar of 3.5% and 22% for predicting no change", "least_change_taken_as_resolved": "13%"}, "mean bond length": {"bar": "missed, with an error in a change of 2.7% among films, against a bar of 2% and 22% for predicting no change", "least_change_taken_as_resolved": "4%"}, "mean coordination number": {"bar": "missed, with an error in a change of 13% (15% among films), against a bar of 10% and 69% for predicting no change", "least_change_taken_as_resolved": "17%"}}, "failed": {"Tauc gap, between like materials": "an error in a change of 29%, against a bar of 9% and 24% for predicting no change"}}, "atoms_in_the_cell": {"As": 16, "Ge": 16, "Se": 65}, "density_g_per_cm3": 4.189, "youngs_modulus_gpa": 14.029, "mean_coordination": 2.495, "mean_bond_length_angstrom": 2.398, "formation_energy_ev_per_atom": -0.111, "bulk_modulus_gpa": 11.112, "shear_modulus_gpa": 5.439, "failures": [], "structure_from_the_learned_potential": {"cubic_cell_side_angstrom": 14.319, "positions_angstrom": {"As": [[12.066, 10.277, 1.395], [1.635, 11.302, 8.901], [4.345, 5.753, 3.623], [7.722, 10.6, 4.609], [5.768, 6.076, 11.833], [3.467, 13.309, 12.926], [1.724, 5.499, 13.411], [0.675, 1.631, 6.188], [2.401, 10.989, 1.855], [13.277, 4.856, 11.807], [3.309, 0.249, 4.058], [7.496, 4.193, 2.928], [6.728, 0.623, 13.087], [5.372, 8.818, 7.707], [11.895, 8.69, 5.075], [2.99, 3.668, 7.949]], "Ge": [[13.964, 12.31, 0.18], [7.319, 8.499, 10.722], [6.007, 4.275, 6.286], [2.841, 7.645, 1.16], [6.062, 11.863, 0.911], [9.895, 2.137, 8.115], [13.366, 6.066, 4.06], [8.939, 11.297, 1.537], [10.912, 7.754, 11.007], [1.418, 6.142, 9.92], [8.609, 10.68, 7.649], [7.634, 3.646, 13.513], [0.524, 13.177, 11.218], [11.811, 9.278, 8.627], [3.863, 12.432, 6.446], [10.454, 2.372, 11.491]], "Se": [[10.36, 7.393, 8.708], [4.454, 11.848, 2.684], [1.907, 12.868, 5.144], [13.736, 3.696, 6.346], [2.103, 0.574, 11.768], [6.44, 2.59, 11.742], [5.171, 14.201, 5.599], [8.475, 8.85, 6.162], [14.18, 13.025, 8.971], [0.641, 6.745, 0.882], [13.94, 9.97, 14.197], [9.786, 0.101, 10.956], [6.696, 10.393, 9.222], [7.717, 13.317, 1.796], [12.822, 2.481, 11.732], [1.926, 7.646, 8.141], [7.209, 9.753, 1.032], [3.386, 7.981, 3.427], [7.024, 6.418, 9.693], [11.319, 6.341, 5.21], [12.816, 9.151, 10.76], [5.503, 8.443, 12.232], [3.971, 5.846, 0.133], [12.954, 13.39, 12.656], [13.744, 8.384, 3.537], [13.076, 4.593, 2.195], [11.857, 13.973, 6.337], [10.988, 3.634, 2.733], [8.232, 5.05, 6.556], [10.518, 11.272, 14.121], [2.347, 2.4, 4.676], [1.664, 11.068, 11.311], [11.145, 5.876, 12.426], [4.594, 10.199, 5.885], [5.306, 2.946, 8.091], [3.614, 8.741, 9.385], [9.768, 3.836, 9.751], [10.427, 0.348, 4.64], [13.405, 9.18, 6.917], [6.435, 11.597, 12.811], [5.912, 2.97, 4.285], [9.238, 2.991, 5.991], [8.553, 0.352, 8.967], [11.397, 1.316, 2.702], [3.034, 4.454, 10.252], [13.541, 5.365, 9.485], [3.627, 12.661, 8.776], [12.163, 1.414, 7.902], [3.244, 9.705, 14.316], [4.64, 0.501, 0.059], [4.546, 6.122, 6.017], [7.692, 5.973, 13.308], [12.884, 12.404, 2.279], [1.888, 1.591, 8.293], [7.864, 12.407, 6.245], [9.199, 9.108, 11.986], [6.528, 6.4, 2.852], [9.931, 10.803, 3.614], [9.831, 2.786, 13.737], [6.383, 3.022, 1.123], [10.573, 11.323, 8.719], [1.53, 7.387, 11.941], [1.821, 13.144, 0.771], [5.83, 13.423, 11.414], [0.798, 5.458, 5.516]]}}, "structure_relaxed_by_dft": {"cubic_cell_side_angstrom": 14.376, "positions_angstrom": {"As": [[11.904, 10.257, 1.162], [1.794, 11.222, 8.929], [4.192, 5.574, 3.769], [7.774, 10.897, 4.493], [5.637, 6.41, 11.945], [3.877, 13.172, 12.875], [1.745, 5.366, 13.401], [0.636, 1.577, 6.07], [2.428, 10.877, 2.119], [13.31, 5.111, 11.994], [3.242, 0.06, 3.947], [7.427, 4.338, 2.89], [6.774, 0.762, 13.191], [5.424, 8.777, 7.654], [11.76, 8.628, 4.813], [2.95, 3.469, 7.856]], "Ge": [[14.146, 12.175, 0.199], [7.332, 8.732, 10.751], [6.035, 4.169, 6.385], [2.606, 7.459, 1.283], [5.746, 11.576, 0.585], [10.054, 2.333, 8.457], [13.423, 6.0, 3.958], [8.821, 11.522, 1.382], [10.973, 7.959, 10.925], [1.446, 6.058, 9.875], [8.561, 10.804, 7.627], [7.531, 3.891, 13.597], [0.733, 13.089, 11.302], [11.787, 9.395, 8.447], [3.903, 12.361, 6.385], [10.484, 2.664, 11.793]], "Se": [[10.336, 7.499, 8.654], [4.537, 11.63, 2.795], [1.869, 12.838, 5.186], [13.972, 3.788, 6.425], [2.416, 0.346, 11.65], [6.461, 2.793, 11.821], [5.144, 14.139, 5.445], [8.532, 9.069, 6.034], [14.322, 12.89, 9.093], [0.455, 6.546, 0.712], [13.824, 9.881, 14.093], [9.856, 0.378, 11.347], [6.616, 10.463, 9.16], [7.36, 13.334, 1.396], [12.825, 2.757, 12.238], [1.832, 7.668, 8.146], [7.36, 9.712, 1.17], [2.971, 7.676, 3.611], [6.962, 6.592, 9.838], [11.426, 6.247, 5.22], [12.924, 9.254, 10.527], [5.527, 8.823, 12.266], [3.857, 5.742, 0.261], [13.27, 13.46, 12.78], [13.658, 8.302, 3.333], [12.989, 4.438, 2.176], [12.071, 14.182, 7.025], [11.09, 3.365, 3.016], [8.201, 5.059, 6.793], [10.511, 11.62, 14.095], [2.335, 2.279, 4.564], [1.872, 10.964, 11.333], [11.2, 6.219, 12.504], [4.604, 10.122, 5.826], [5.235, 2.658, 8.009], [3.622, 8.682, 9.332], [9.89, 4.112, 10.015], [10.703, 0.357, 5.221], [13.252, 9.378, 6.617], [7.636, 11.973, 11.699], [6.084, 2.935, 4.346], [9.362, 3.05, 6.287], [8.722, 0.547, 9.284], [11.824, 1.14, 3.297], [3.072, 4.363, 10.113], [13.571, 5.283, 9.612], [3.731, 12.663, 8.717], [12.367, 1.716, 8.389], [3.092, 9.5, 0.207], [4.632, 0.56, 14.336], [4.485, 5.959, 6.153], [7.54, 6.225, 13.435], [13.013, 12.135, 2.279], [1.804, 1.405, 8.206], [7.821, 12.587, 6.313], [9.26, 9.26, 12.0], [6.283, 6.459, 2.949], [9.908, 11.474, 3.531], [9.763, 3.194, 13.988], [6.277, 3.155, 1.111], [10.484, 11.367, 8.812], [1.705, 7.275, 11.903], [1.96, 12.878, 0.779], [6.014, 13.635, 11.375], [0.897, 5.441, 5.335]]}}, "run_times": ["melt and quench on a learned NEP in LAMMPS, and an anneal on PET-MAD-S 1.6, 6 runs (97 to 103 atoms): 1,242 to 1,431 s each on 4 vCPUs (AMD EPYC).", "r²SCAN+rVV10 relaxation in VASP, 6 runs (97 to 103 atoms): 493 to 4,896 s each on 16 vCPUs (AMD EPYC, Intel Xeon).", "r²SCAN response to a field in VASP, 4 runs (97 to 103 atoms): 1,890 to 2,757 s each on 16 vCPUs (AMD EPYC).", "r²SCAN+rVV10 force constants in VASP, 4 runs (97 to 103 atoms): 603 to 766 s each on 16 vCPUs (AMD EPYC, Intel Xeon).", "r²SCAN+rVV10 elastic constants in VASP, 6 runs (97 to 103 atoms): 705 to 1,180 s each on 16 vCPUs (AMD EPYC, Intel Xeon).", "HSE06 levels in VASP, 4 runs (97 to 103 atoms): 211 to 236 s each on 16 vCPUs (AMD EPYC, Intel Xeon).", "r²SCAN optical spectrum in VASP, 4 runs (97 to 103 atoms): 424 to 790 s each on 16 vCPUs (AMD EPYC, Intel Xeon)."]}